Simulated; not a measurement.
{"reaction": "SnH3(OH) → SnH2(OH) + H", "what": "Loss of H from trihydrido(hydroxo)tin as a radical, in the gas", "ligands": {"OH": "hydroxo"}, "about": "Each species is calculated as one uncharged molecule in vacuum, in its lowest form found, whatever its form in a real solid, liquid or vapour. Molecules are chosen to fill series, and some have never been made.", "series": ["Loss of H from MH3(OH) as a radical, in the gas", "Loss of X from Sn(OH)X3 as a radical, in the gas", "Loss of H from SnH3Z as a radical, in the gas"], "method": {"program": "The DFT code, in Gaussian basis sets, with all electrons and scalar relativity (X2C).", "structures": "Shapes, conformers and spins were searched with the learned potential OrbMol-v2. The lowest few of each spin were then relaxed in PBE0-D3(BJ), which also gave the harmonic vibrations. That used x2c-TZVPPall on C and H, and the energies' basis on other atoms.", "energies": "Single points on those structures, each with a search for lower electronic states, in x2c-TZVPPall (quadruple zeta from K on) with added diffuse functions, and with no counterpoise correction. Open shells are unrestricted, and so is a singlet where that lowers it. Each species has the spin that is lowest in ωB97M-V, which is the main method. ωB97M(2) is a double hybrid.", "CCSD(T)": "On restricted Hartree–Fock orbitals, in x2c-TZVPPall, plus MP2's change on going to x2c-QZVPPall with added diffuse functions. Hf to Hg instead have cc-pwCVTZ-PP and cc-pwCVQZ-PP, with core potentials. The valence is correlated, with any shells just under it, and the rest is frozen. It isn't extrapolated to a complete basis.", "thermal_terms": "An ideal gas at 1 bar, of rigid rotors with PBE0-D3(BJ)'s unscaled harmonic vibrations. The entropy of modes under about 100 cm⁻¹ is damped by Grimme's formula. Only one conformer counts, so entropies and free energies of floppy molecules are rough. All the methods share these terms, and the spin–orbit shift.", "charges_and_bond_orders": "Intrinsic charges and spin populations come from the DFT code's own form of intrinsic atomic orbitals, and bond orders are Wiberg–Mayer indices in similar orbitals.", "spin_orbit_coupling": "Its shift is that of self-consistent two-component PBE0, in a triple-zeta basis with spin–orbit core potentials on heavy atoms. A light degenerate radical has its first-order lowering instead, and a free F, Cl or Br atom has its hydride's shift plus that lowering (an atom's from the DFT code's built-in PBE atom)."}, "check_against_measurements": "On 36 measured main-group bond enthalpies (nearly all to H, halogens or alkyls, and none of them to Ga or In), ωB97M-V is off by a mean of 10 kJ/mol (3.1%), and passes the marks that were set beforehand. Its changes between like molecules are 18% off, and 40 of the 40 clear ones have the right sign. The other methods' mean errors are PBE0-D3(BJ) 4.7% on 39, r²SCAN-D4 5.4% on 39, ωB97M(2) 3.3%, CCSD(T) 3.3% on 38. Cases that the two ωB97M functionals were probably fitted to don't count for those.", "check_of_the_search": "Of 139 random reactions that were searched again, with 2.5 times the effort and other random starts, 0 of 263 species and 2 of 32 saddles came out over 4 kJ/mol lower. The largest fall in a barrier was 41 kJ/mol (13%). The reaction enthalpies moved by a mean of 0.1 kJ/mol (0.04%). That leaves out 1 whose repeat hadn't ended.", "products_less_reactants": {"enthalpy_at_298_K_kJ_per_mol": {"ωB97M-V": 309.6, "PBE0-D3(BJ)": 297.8, "r²SCAN-D4": 296.4, "ωB97M(2)": 312.5, "CCSD(T)": 314.1}, "agreement": "The 5 values agree on its sign. They span 18 kJ/mol, or 6% of ωB97M-V's.", "its_parts_kJ_per_mol": {"ωB97M-V electronic energy": 325.5, "spin–orbit shift": -0.2, "PBE0-D3(BJ) zero-point energy": -20.8, "heating to 298 K": 5.0}, "PBE0-D3(BJ)_entropy_at_298_K_J_per_mol_K": 116, "ωB97M-V_Gibbs_energy_at_1_bar_kJ_per_mol": {"298 K": 275, "500 K": 250, "700 K": 225}, "D3(BJ)_dispersion's_part_of_PBE0's_value_kJ_per_mol": 1.1}, "the_broken_bond_in_PBE0-D3(BJ)": {"ligand": "H", "distances_Å": {"Sn–H": 1.711}, "bond_order": 0.91, "relaxed_force_constant_N_per_m": 218, "ligand's_intrinsic_charge_e": -0.16, "ligand's_Bader_charge_e": -0.35, "electronic_energy_to_part_the_unrelaxed_fragments_kJ_per_mol": 314, "their_relaxation_afterwards_kJ_per_mol": {"the rest": -1, "the ligand": 0}}, "ceilings_on_the_rate": {"method": "A rough ceiling, as no path was searched: the equilibrium constant, times the rate at which the two products would rejoin if every collision of hard spheres 5 Å across did so, and at most kT/h. A barrier to rejoining, a change of spin or the need to line up makes the real rate lower, perhaps by powers of ten. It's the forward rate alone, in the high-pressure limit, so a small molecule at a reactor's pressure can be far slower, and a surface far faster. The rates aren't checked against measurements, and an error of 10 kJ/mol changes one 8-fold at 300 °C. The methods share their entropies, whose error can be tenfold too, and isn't in the spread.", "200 °C": {"log10_of_the_rate_per_s": {"ωB97M-V": -17.4, "PBE0-D3(BJ)": -16.1, "r²SCAN-D4": -16.0, "ωB97M(2)": -17.8, "CCSD(T)": -17.9}, "spread_across_methods_in_powers_of_ten": 2.0, "in_ωB97M-V": {"set_by": "the products' parting", "ΔH_kJ_per_mol": 311, "log10_of_the_prefactor_of_exp(−ΔH/RT)_per_s": 17.0}}, "300 °C": {"log10_of_the_rate_per_s": {"ωB97M-V": -11.4, "PBE0-D3(BJ)": -10.4, "r²SCAN-D4": -10.2, "ωB97M(2)": -11.7, "CCSD(T)": -11.9}, "spread_across_methods_in_powers_of_ten": 1.6, "in_ωB97M-V": {"set_by": "the products' parting", "ΔH_kJ_per_mol": 312, "log10_of_the_prefactor_of_exp(−ΔH/RT)_per_s": 17.0}}, "400 °C": {"log10_of_the_rate_per_s": {"ωB97M-V": -7.2, "PBE0-D3(BJ)": -6.3, "r²SCAN-D4": -6.2, "ωB97M(2)": -7.5, "CCSD(T)": -7.6}, "spread_across_methods_in_powers_of_ten": 1.4, "in_ωB97M-V": {"set_by": "the products' parting", "ΔH_kJ_per_mol": 313, "log10_of_the_prefactor_of_exp(−ΔH/RT)_per_s": 17.0}}}, "species": [{"species": "SnH3(OH)", "name": "trihydrido(hydroxo)tin", "formula": "H4OSn", "spin": "singlet", "starts_relaxed": {"by the learned potential": 24, "by DFT, until clearly higher": 3}, "in_PBE0-D3(BJ)": {"bonds_to_the_centre": [{"ligand": "H", "count": 2, "distances_Å": {"Sn–H": 1.71}, "bond_order": 0.91, "relaxed_force_constant_N_per_m": 218, "ligand's_intrinsic_charge_e": -0.16}, {"ligand": "H", "count": 1, "distances_Å": {"Sn–H": 1.7}, "bond_order": 0.94, "relaxed_force_constant_N_per_m": 228, "ligand's_intrinsic_charge_e": -0.14}, {"ligand": "OH", "count": 1, "distances_Å": {"Sn–O": 1.974}, "bond_order": 0.75, "relaxed_force_constant_N_per_m": 318, "ligand's_intrinsic_charge_e": -0.5}], "angles_degrees": {"H–Sn–H": [111, 113], "H–Sn–O": [103, 108]}, "centre's_charge_e": {"intrinsic": 0.96, "Bader": 1.68}, "dipole_moment_D": 1.69, "highest_filled_level_eV": -8.26, "orbital_gap_eV": 7.51, "zero_point_energy_kJ_per_mol": 86.5, "entropy_at_298_K_J_per_mol_K": 287, "strongest_harmonic_infrared_bands_[cm⁻¹,km/mol]": [[495, 88], [611, 135], [699, 152], [1935, 285], [1979, 120]], "atoms_Å": "Sn 0.000 0.000 0.000; H -1.239 -0.992 -0.638; H 1.416 -0.910 0.309; H -0.509 0.907 1.345; O 0.432 1.390 -1.333; H 0.744 1.036 -2.166"}}, {"species": "SnH2(OH)", "name": "dihydrido(hydroxo)tin", "formula": "H3OSn", "spin": "doublet", "⟨S²⟩_in_ωB97M-V": 0.753, "starts_relaxed": {"by the learned potential": 24, "by DFT, until clearly higher": 3}, "in_PBE0-D3(BJ)": {"bonds_to_the_centre": [{"ligand": "H", "count": 1, "distances_Å": {"Sn–H": 1.724}, "bond_order": 0.94, "relaxed_force_constant_N_per_m": 202, "ligand's_intrinsic_charge_e": -0.13}, {"ligand": "H", "count": 1, "distances_Å": {"Sn–H": 1.735}, "bond_order": 0.92, "relaxed_force_constant_N_per_m": 191, "ligand's_intrinsic_charge_e": -0.15}, {"ligand": "OH", "count": 1, "distances_Å": {"Sn–O": 1.979}, "bond_order": 0.83, "relaxed_force_constant_N_per_m": 307, "ligand's_intrinsic_charge_e": -0.47}], "angles_degrees": {"H–Sn–H": [112], "H–Sn–O": [102, 107]}, "centre's_charge_e": {"intrinsic": 0.75, "Bader": 1.29}, "centre's_intrinsic_spin_population": 0.76, "dipole_moment_D": 1.67, "highest_filled_level_eV": -6.19, "orbital_gap_eV": 3.01, "zero_point_energy_kJ_per_mol": 65.7, "entropy_at_298_K_J_per_mol_K": 289, "strongest_harmonic_infrared_bands_[cm⁻¹,km/mol]": [[247, 75], [674, 76], [1796, 138], [1866, 223], [3908, 72]], "atoms_Å": "Sn 0.000 0.000 0.000; H -0.271 -1.700 0.092; H -1.158 0.786 -1.026; O -0.394 0.572 1.853; H -0.514 1.519 1.943"}}, {"species": "H", "name": "hydrogen atom", "formula": "H", "smiles": "[H]", "spin": "doublet", "⟨S²⟩_in_ωB97M-V": 0.75}], "run_times": ["search over shapes, conformers and spins, with the learned potential OrbMol-v2, 2 runs (5 to 6 atoms): 18 to 23 s each on 4 vCPUs (AMD EPYC).", "PBE0-D3(BJ) relaxations and vibrations, in the DFT code, 3 runs (1 to 6 atoms): 4 to 137 s each on 4 vCPUs (AMD EPYC, Intel Xeon).", "single points in four functionals, with PBE0's charges and bond orders, in the DFT code, 3 runs (1 to 6 atoms): 7 to 39 s each on 4 vCPUs (AMD EPYC, Intel Xeon).", "PBE0 single points without and with spin–orbit coupling, in the DFT code, 3 runs (1 to 6 atoms): 3 to 17 s each on 4 vCPUs (AMD EPYC).", "CCSD(T) in a triple-zeta basis, and MP2 in a quadruple-zeta one, in the DFT code, 2 runs (5 to 6 atoms): 11 to 16 s each on 8 vCPUs (AMD EPYC).", "CCSD(T) in a triple-zeta basis, and MP2 in a quadruple-zeta one, in the DFT code (1 atoms): 2 s on 4 vCPUs (AMD EPYC).", "PBE0-D3(BJ) single points of the two unrelaxed fragments, in the DFT code (5 atoms): 5 s on 4 vCPUs (AMD EPYC)."]}